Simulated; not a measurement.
{"material": "amorphous Hf₅₄Si₂₄Sr₁₁Zr₁₁ oxide", "nominal_atomic_percent": {"Hf": 18.69, "O": 65.4, "Si": 8.3, "Sr": 3.81, "Zr": 3.81}, "how_its_cells_were_made": "The learned potential PET-MAD-S 1.6 cooled 6 melts of about 99 atoms (starting temperature 4200 to 4500 K) at 92 to 99 K/ps, with its pressure corrected to DFT's, to 45% of their starting temperature, and then to 300 K in a few ps. VASP, in r²SCAN+rVV10 without spin, then relaxed each glass's atoms and volume at 0 K. Springs kept the hot anions from pairing. So fast a quench leaves more disorder than a real glass has, and the composition may really crystallise or unmix.", "cell": "Number 1 of 6. One cell's values scatter about the glass's.", "atoms_in_the_cell": {"Hf": 19, "O": 66, "Si": 8, "Sr": 4, "Zr": 4}, "structure": {"method": "A learned potential's quench, last relaxed in r²SCAN+rVV10 by our DFT code.", "cubic_cell_side_angstrom": 11.004, "positions_angstrom": {"Hf": [[1.47, 2.92, 5.79], [3.39, 1.86, 2.04], [3.49, 8.82, 5.67], [8.05, 3.71, 8.2], [6.02, 6.64, 5.01], [8.43, 5.28, 3.35], [6.43, 2.83, 3.49], [5.74, 4.79, 0.76], [10.88, 5.74, 8.43], [7.69, 10.87, 2.43], [2.46, 5.85, 0.49], [3.67, 4.94, 3.49], [10.19, 1.01, 8.13], [0.72, 3.84, 2.57], [0.29, 9.29, 6.59], [0.54, 3.24, 10.38], [2.54, 6.04, 6.6], [9.35, 1.71, 4.98], [8.06, 9.42, 10.42]], "O": [[10.88, 1.24, 10.2], [11.0, 2.9, 4.45], [8.46, 6.86, 4.74], [2.5, 9.28, 9.52], [3.99, 1.88, 0.14], [1.86, 5.69, 2.62], [1.9, 3.86, 0.87], [2.56, 3.27, 3.35], [7.18, 8.08, 9.17], [6.69, 6.92, 2.98], [8.0, 1.8, 8.98], [9.75, 8.35, 10.21], [8.83, 5.61, 8.1], [10.41, 3.01, 1.14], [6.82, 1.59, 1.98], [4.13, 4.47, 10.47], [0.26, 10.23, 8.44], [6.36, 6.67, 0.42], [6.9, 4.23, 9.99], [3.65, 10.92, 1.91], [6.6, 0.28, 7.19], [1.73, 7.68, 5.67], [8.28, 3.53, 4.27], [6.52, 10.75, 9.91], [4.46, 10.84, 5.76], [4.82, 8.48, 1.72], [0.88, 4.81, 7.05], [2.14, 9.97, 6.58], [5.57, 8.58, 5.42], [9.11, 2.49, 6.82], [2.27, 1.22, 5.01], [3.57, 6.94, 10.08], [2.26, 2.78, 9.42], [8.06, 9.46, 3.87], [4.85, 3.5, 2.19], [1.58, 7.05, 8.37], [0.82, 5.29, 10.13], [10.45, 8.7, 4.72], [6.71, 6.51, 6.82], [0.46, 9.95, 1.17], [10.22, 5.27, 2.78], [10.16, 0.14, 6.13], [4.71, 2.52, 8.75], [3.83, 7.76, 7.57], [5.77, 10.3, 3.33], [8.76, 0.01, 0.67], [1.38, 1.58, 1.99], [5.69, 4.7, 4.32], [4.19, 5.85, 1.7], [9.53, 0.77, 3.04], [7.39, 1.08, 4.53], [8.19, 9.0, 6.21], [4.68, 1.74, 3.95], [2.49, 4.62, 5.24], [7.33, 4.28, 1.96], [3.28, 9.13, 3.7], [10.32, 7.62, 7.43], [4.04, 4.83, 7.5], [3.93, 2.45, 6.36], [0.84, 1.92, 7.39], [6.37, 3.6, 7.06], [1.35, 7.52, 0.54], [8.68, 10.47, 8.65], [7.31, 8.96, 1.3], [3.99, 6.62, 4.99], [10.01, 3.67, 9.13]], "Si": [[4.39, 9.74, 2.66], [4.81, 3.41, 7.38], [2.9, 7.84, 8.94], [6.25, 7.74, 1.63], [3.75, 2.96, 10.0], [3.85, 1.24, 5.23], [8.88, 8.46, 4.81], [7.27, 0.36, 8.64]], "Sr": [[2.65, 0.46, 8.41], [5.56, 6.25, 8.95], [8.17, 2.55, 0.27], [1.1, 8.01, 2.99]], "Zr": [[10.72, 0.76, 1.35], [0.59, 9.02, 10.45], [8.26, 7.54, 7.66], [6.57, 10.34, 5.41]]}}, "density": {"method": "The volume that VASP's r²SCAN+rVV10 gave after the learned potential's quench.", "known_error": "It was 4% from the measured density (root mean square) in 45 oxide glasses and dense films.", "g_per_cm3": 6.71}, "thermal_conductivity": {"method": "Calculated by the harmonic theory of Allen and Feldman, in r²SCAN+rVV10 without spin, by our plane-wave PAW DFT code. That relaxed the cell's atoms again at its volume, to 0.003 eV/Å, and found its force constants by perturbation theory, at 500 eV and Γ. They were interpolated to 4×4×4 wavevectors, with the long-ranged forces of the Born charges. A mode's diffusivity sums its couplings to the others by the heat flux, and we gave that sum's delta function a Gaussian's standard deviation of 1.2 meV, which is four spacings of the lower half of the modes. The modes have Bose–Einstein statistics, and the structure is frozen at every temperature. Anharmonicity, the long free paths of sound waves, any electrons' heat and a film's interfaces are left out.", "known_error": "It usually reads low, and it failed its check on films. For about 55 bulk oxide glasses at room temperature, it gave a median 0.8 of the measured value, and 0.65 to 1.1 for eight in ten. About a quarter of those were measured as diffusivities, which we multiplied by our own heat capacities. For 19 oxide and nitride films the median was 0.8 too, but that range was 0.5 to 1.6, and it predicted the changes between one laboratory's films no better than assuming none. In–Zn and In–Ga–Zn oxides read 0.45 to 0.75, and no oxide of Hf or Zr could be checked. Other temperatures are nearly unchecked, and the cold values can be much lower still, as Si₃N₄'s was at 100 K.", "at_300_k_w_per_m_k": 0.713, "along_x_y_and_z_at_300_k_w_per_m_k": [0.685, 0.737, 0.718], "by_temperature_w_per_m_k": {"100 K": 0.363, "150 K": 0.495, "200 K": 0.592, "250 K": 0.662, "300 K": 0.713, "400 K": 0.778, "500 K": 0.815, "600 K": 0.837}}, "dielectric_response": {"method": "Perturbation theory in r²SCAN+rVV10 by our DFT code, on a shifted 2×2×2 mesh, with the ions' part from the harmonic modes at Γ. One soft mode can dominate that part in a cell.", "known_error": "These weren't themselves checked against measurements. In 356 oxide cells both constants were a median 2% above those of a method in VASP, whose static constant erred by about 25% against measured oxides. That one was 1.6 to 1.8 times too high for five of nine films with much La or Zr, and only 0.4 to 0.6 of the four highest measured constants, those of Nb₂O₅, SrTa₂O₆, LaLuO₃ and a bismuth borate.", "electronic_dielectric_constant": 3.68, "static_dielectric_constant": 15.5, "mean_born_charges_e": {"Hf": 4.81, "O": -2.25, "Si": 3.42, "Sr": 2.56, "Zr": 4.91}}, "run_times": ["r²SCAN+rVV10 relaxation, perturbation theory with a field and Allen–Feldman sums in our DFT code (101 atoms): 721 s on 16 vCPUs (AMD EPYC)."]}